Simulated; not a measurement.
{"formula": "Sr2NiPt4Ge3", "space_group": "P-4m2", "property": "electric field gradients and quadrupole couplings", "method": {"name": "r²SCAN", "program": "our DFT code", "known_error": "These runs use our DFT code's usual PAW data, as the ground state did."}, "notes": ["The gradients are for atoms at rest. Vzz is the tensor's principal value of largest size. A coupling is the size of eQVzz/h, for the isotope's tabulated quadrupole moment Q (Stone, IAEA, INDC(NDS)-0833, 2021). A site's number counts its element's sites in the structure's order.", "Spin–orbit coupling is left out, which can move the gradients at and beside Pt. In our tests it moved some heavy elements' by next to nothing, and Bi's in Bi₂Se₃ by over half.", "The remaining notes are on the crystal's structure and ground state.", "r²SCAN can give a metal moments that are too large, or that the real one lacks, and can choose the wrong order."], "caution": "Some of these results are doubtful; see the notes after them.", "structure": {"cell": {"a": 4.347, "c": 10.149}, "sites": [["Sr", "2g", 0, 0.5, 0.2429], ["Ni", "1a", 0, 0, 0], ["Pt", "1c", 0.5, 0.5, 0.5], ["Pt", "1d", 0, 0, 0.5], ["Pt", "2g", 0, 0.5, 0.8744], ["Ge", "1b", 0.5, 0.5, 0], ["Ge", "2g", 0, 0.5, 0.6295]], "relaxed_in": "r²SCAN", "starting_structure": "a calculated one from the Alexandria database"}, "values": {"sites": {"Sr": {"Vzz_1e21_V_per_m2": 0.79, "asymmetry": 0.61, "isotope": "87Sr", "quadrupole_coupling_size_MHz": 5.81, "highest_NQR_line_MHz": 0.939}, "Ni": {"Vzz_1e21_V_per_m2": 1.79, "asymmetry": 0.74, "isotope": "61Ni", "quadrupole_coupling_size_MHz": 7.03, "highest_NQR_line_MHz": 3.82}, "Pt1": {"Vzz_1e21_V_per_m2": 7.74, "asymmetry": 0.02, "Vzz_axis": "along c"}, "Pt2": {"Vzz_1e21_V_per_m2": 8.79, "asymmetry": 0.0, "Vzz_axis": "along c"}, "Pt3": {"Vzz_1e21_V_per_m2": 12.4, "asymmetry": 0.04, "Vzz_axis": "at right angles to c"}, "Ge1": {"Vzz_1e21_V_per_m2": -4.66, "asymmetry": 0.04, "isotope": "73Ge", "quadrupole_coupling_size_MHz": 22.1, "highest_NQR_line_MHz": 3.68}, "Ge2": {"Vzz_1e21_V_per_m2": -3.28, "asymmetry": 0.32, "isotope": "73Ge", "quadrupole_coupling_size_MHz": 15.6, "highest_NQR_line_MHz": 2.57}}}, "ground_state": {"method": "r²SCAN", "program": "our DFT code", "energy_above_hull_meV_per_atom": 48, "magnetic_order": "antiferromagnetic"}, "notes_on_the_results": {"notes": ["At Pt1, a coarser mesh of k-points changes the gradient by 11%.", "At Pt2, a coarser mesh of k-points changes the gradient by 7%.", "By Löwdin's projections in our DFT code, Pt1's d orbitals hold 9.01 electrons, and dxy + dx²−y² − (dxz + dyz)/2 − dz² is −0.06, with z along the axis of Vzz; Pt2's d orbitals hold 9.02 electrons, and dxy + dx²−y² − (dxz + dyz)/2 − dz² is −0.04, with z along the axis of Vzz; Pt3's d orbitals hold 9.04 electrons, and dxy + dx²−y² − (dxz + dyz)/2 − dz² is −0.11, with z along the axis of Vzz. These counts move charge from anions to cations, so they compare only between sites with like neighbours, and to about 0.03 electron. A positive imbalance makes Vzz more positive, but uneven p orbitals, which aren't counted, often outweigh it.", "The gradient at Pt1, Pt2 and Pt3 is what is left of large parts that cancel.", "The gradient at Ni is less sure than the known error says. In our repeats of gradients over 0.3 × 10²¹ V/m² that passed our other checks, our DFT code's and VASP's sizes differed by over a quarter at 17 of 48 sites of Ni, against 4% of the sites of most other elements.", "At Sr, Ni, Ge1 and Ge2, a coarser mesh of k-points may change the gradient by up to a quarter, or by 0.04 × 10²¹ V/m² where it is small.", "We haven't compared a gradient at Pt1, Pt2 and Pt3 with measurement, so the known error doesn't cover it.", "The gradients are those of the magnetic state, whose order, uneven filling of the orbitals or slight distortion can give a site a gradient or an asymmetry that the structure's symmetry forbids. Where it makes a site's atoms differ, the largest is given. Vzz runs from +10.6 to +12.4 at Pt3, from +0.70 to +0.79 at Sr and from −3.28 to −2.79 at Ge2. An NQR line leaves out the hyperfine field of that order, which would split it.", "The remaining notes are on the crystal's structure and ground state.", "In its magnetic order, a distortion shifts atoms by up to 0.03 Å, which is averaged out in the structure that is given."]}, "run_times": {"this_property": ["Our DFT code, r²SCAN single point with electric field gradients (20 atoms, 528 k-points, spin-polarised): 4.2 min on 16 vCPUs (Intel Xeon).", "Our DFT code, r²SCAN single point with electric field gradients on a coarser k-mesh as a check (20 atoms, 240 k-points, spin-polarised): 2.5 min on 16 vCPUs (Intel Xeon).", "Our DFT code, r²SCAN single point (20 atoms, 256 k-points, spin-polarised): 2.5 min on 16 vCPUs (AMD EPYC).", "Together these used 2.5 vCPU-hours."]}}